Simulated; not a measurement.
{"formula": "HfNiGa4", "space_group": "Cmcm", "property": "plasma frequency and Fermi velocity", "method": {"name": "r²SCAN", "program": "The DFT code and BoltzTraP2 26.3.1", "known_error": "In our tests on 28 metals, its plasma frequencies missed the measured ones by 13% in the median and were mostly too high, most of all in the magnets Fe and FeSn, at 1.7 and 2.6 times the measured."}, "notes": ["BoltzTraP2 interpolated the bands from 3702 irreducible k-points. The sums over the Fermi surface are at 300 K, without spin–orbit coupling. The plasma frequency is Drude's, unscreened. All electrons are taken to have one mean free path λ, which isn't calculated. Correlations that make electrons heavier are left out."], "structure": {"cell": {"a": 3.911, "b": 14.631, "c": 6.512}, "sites": [["Hf", "4c", 0, 0.3811, 0.25], ["Ni", "4c", 0, 0.7251, 0.25], ["Ga", "4a", 0, 0, 0], ["Ga", "4c", 0, 0.5667, 0.25], ["Ga", "8f", 0, 0.1833, 0.0479]], "relaxed_in": "r²SCAN", "starting_structure": "a calculated one from the Alexandria database"}, "values": {"plasma_frequency_eV": 3.78, "rms_fermi_velocity_1e5_m_per_s": 5.11, "resistivity_times_mean_free_path_1e-16_ohm_m2": 20.3, "lowest_plasma_frequency_eV": 3.34, "highest_plasma_frequency_eV": 4.0, "resistivity_times_mean_free_path_along_best_axis_1e-16_ohm_m2": 17.5, "resistivity_times_mean_free_path_along_worst_axis_1e-16_ohm_m2": 22.6}, "ground_state": {"method": "r²SCAN", "program": "dft", "energy_above_hull_meV_per_atom": 103, "magnetic_order": "none"}, "notes_on_the_results": {"notes": ["The plasma frequency is 4.00 eV along c, 3.95 along a and 3.34 along b, with a root mean square of 3.78. On their own k-mesh, these sums have 0.33 states per eV and atom at the Fermi level.", "The resistivity times λ is 17.5 × 10⁻¹⁶ Ω m² along c, 21.4 along a and 22.6 along b, with a harmonic mean of 20.3."]}, "run_times": {"this_property": ["r²SCAN single point with band energies, 11 runs (12 atoms, 240 k-points): from 13 s (bands at 83 k-points) to 2.6 min (bands at 1,326 k-points) on 16 vCPUs (Intel Xeon), summing to 10 min.", "BoltzTraP2, band interpolation and Boltzmann transport, 4 runs (12 atoms): from 5 s (6 bands, 83 irreducible k-points) to 13 s (7 bands, 1,326 irreducible k-points) on 4 vCPUs (Intel Xeon), summing to 29 s.", "BoltzTraP2, band interpolation and Boltzmann transport (12 atoms, 7 bands, 3,702 irreducible k-points): 47 s on 32 vCPUs (AMD EPYC).", "Together these used 3.2 vCPU-hours."]}}